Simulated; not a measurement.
{"formula": "BaAg2Se2", "space_group": "Pnma", "property": "refractive index and optical absorption", "method": {"name": "r²SCAN+rVV10 by independent particles, moved to HSE06's gap, without excitons, local fields, phonons or spin–orbit coupling", "program": "dft", "known_error": "In our tests on 54 crystals with direct gaps over 1.2 eV, it missed the refractive index measured below the gap by 3% on average, while Abbe numbers were about a quarter too high, and absorption near the edge was often only half the measured."}, "notes": ["The onsets share the error of HSE06's gap. In our tests on 80 compounds of Cu or Ag, HSE06 missed the measured gap by 0.35 eV on average, and was usually too narrow.", "The remaining notes are on the crystal's structure and ground state.", "r²SCAN+rVV10 puts Cu's and Ag's filled d levels too high, so such a compound's gap is typically 0.6 to 1.1 eV too narrow, and can close."], "values": {"refractive_index_at_long_wavelengths": 2.81, "electronic_permittivity": 7.9, "refractive_index_at_589_nm": 3.09, "refractive_index_at_589_nm_by_polarisation": {"along a": 3.13, "along b": 2.77, "along c": 3.34}, "birefringence_at_long_wavelengths": 0.109, "birefringence_at_589_nm": 0.569, "abbe_number": null, "onset_of_direct_absorption_at_1_per_μm_eV": 1.21, "onset_above_band_gap_eV": 0.07, "onset_of_direct_absorption_at_10_per_μm_eV": 2.17, "direct_absorption_at_589_nm_per_μm": 9.1, "efficiency_of_an_ideal_solar_cell_0.5_μm_thick_by_direct_absorption_percent": 30.1}, "structure": {"cell": {"a": 10.395, "b": 4.364, "c": 11.223}, "sites": [["Ag", "4c", 0.0582, 0.25, 0.0857], ["Ag", "4c", 0.0646, 0.25, 0.5494], ["Ba", "4c", 0.254, 0.25, 0.807], ["Se", "4c", 0.3167, 0.25, 0.5182], ["Se", "4c", 0.4811, 0.25, 0.1883]], "relaxed_in": "r²SCAN+rVV10", "starting_structure": "a calculated one from the Alexandria database"}, "ground_state": {"method": "r²SCAN+rVV10", "program": "dft", "energy_above_hull_meV_per_atom": 0, "magnetic_order": "none"}, "notes_on_the_results": {"notes": ["Every transition is moved up by 0.46 eV, which makes the least direct gap 1.14 eV, as in HSE06. That is also its band gap.", "The transition across r²SCAN+rVV10's least direct gap, at Γ, is allowed: its Kane energy 2|p|²/m is 1.35 eV, as a mean over polarisations (0.00 along a, 4.0 along b and 0.00 along c).", "Some polarisation reaches 1 per μm at 1.15 eV, and at 1.52 eV all of them do, a spread of 0.37 eV. By axis, it is first reached at 1.52 eV along a, 1.15 eV along b and 1.47 eV along c.", "Up to 8 eV, the mean ε₂, smoothed by 0.1 eV, has a peak of 9.0 at 3.9 eV.", "Light of 589 nm lies above the direct gap, so the index there is the real part of a complex one, which we haven't tested and which can change fast with the wavelength. The mean index doesn't rise from 656 nm to 486, where it is 3.08 and 3.06, so it has no Abbe number.", "Sunlight (AM1.5G) offers 43.0 mA/cm² above the band gap of 1.14 eV, of which a film 500 nm thick on a mirror, with no reflection at its front, absorbs 38.8. With only the radiative loss of a perfect absorber with that gap, a film's efficiency would be 30.1%."]}, "run_times": {"this_property": ["HSE06 single point, 2 runs (20 atoms, 32 k-points): 37 to 39 s each on 32 vCPUs (AMD EPYC).", "r²SCAN+rVV10 single point with independent-particle optics (20 atoms, 72 k-points, 36-point k-mesh for the optics, 273 bands, k·p interpolation between the k-points): 56 s on 16 vCPUs (AMD EPYC).", "r²SCAN+rVV10 single point with independent-particle optics (20 atoms, 72 k-points, 1 k-point for the optics, 50 empty bands): 27 s on 16 vCPUs (AMD EPYC).", "Together these used 63 vCPU-minutes."]}}